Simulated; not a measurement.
{"formula": "CaZn2N2", "space_group": "P-3m1", "property": "band gap under pressure", "method": {"name": "r²SCAN, from cells of slightly less and more volume with the shape and atoms relaxed, at 0 K", "program": "dft", "known_error": "In our tests of r²SCAN on nine mostly stiff crystals without moments, the gap's dE/d ln V was on average 1.0 eV from the measured one and its dE/dP 7 meV per GPa, though a soft crystal's error per GPa can be many times that."}, "notes": ["The remaining notes are on the crystal's structure and ground state.", "The gap in r²SCAN is typically 20 to 30% too narrow, by our tests."], "structure": {"cell": {"a": 3.44, "c": 5.977}, "sites": [["Ca", "1a", 0, 0, 0], ["Zn", "2d", "1/3", "2/3", 0.3617], ["N", "2d", "1/3", "2/3", 0.7387]], "relaxed_in": "r²SCAN", "starting_structure": "a calculated one from the Materials Project"}, "values": {"gap_slope_with_pressure_meV_per_GPa": 33.7, "gap_slope_with_log_volume_eV": -4.55, "least_direct_gap_slope_with_log_volume_eV": -4.55, "hydrostatic_bulk_modulus_GPa": 135}, "ground_state": {"method": "r²SCAN", "program": "dft", "energy_above_hull_meV_per_atom": 0, "band_gap_eV": 1.13, "magnetic_order": "none"}, "notes_on_the_results": {"notes": ["With 2% less and more volume (steps of 0.02 in ln V), and the shape and atoms relaxed, the pressure changes by +2.82 and −2.58 GPa, which is a bulk modulus of 135 GPa. Each 1% of volume changes a by 0.31% and c by 0.38%.", "The r²SCAN gap changes by +91 meV when squeezed and by −91 meV when stretched, so dE/d ln V is −4.55 eV and dE/dP is 33.7 meV per GPa.", "The gap stays direct, so the least direct gap has nearly the same slope."]}, "run_times": {"this_property": ["r²SCAN relaxation in a fixed cell, 5 runs (5 atoms, 847 k-points): from 8 s (1 step) to 13 s (4 steps) on 4 vCPUs (AMD EPYC), summing to 51 s.", "r²SCAN single point with band energies, 3 runs (5 atoms, 196 k-points, bands at 68 k-points): 6 to 7 s each on 4 vCPUs (AMD EPYC), summing to 20 s.", "Together these used 4.7 vCPU-minutes."]}}